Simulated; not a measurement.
{"formula": "RhAsP", "space_group": "P2_1/c", "property": "spin–orbit splittings at the band edges", "method": {"name": "r²SCAN with spin–orbit coupling", "program": "dft", "known_error": "In our tests on 11 semiconductors with no atom heavier than tellurium, r²SCAN's split-off energies were typically 5% under the measured ones (in Carrier and Wei, arXiv:cond-mat/0403409), while its gaps are usually too narrow, and its spin splittings have had only one test against measurement (Sakano et al., arXiv:1205.3005)."}, "notes": ["The bands, and so the gap, were made self-consistent with spin–orbit coupling, with no atom moved.", "The crystal has an inversion, which with time reversal keeps every level twofold, so no band's spins are split.", "Coordinates of k are in the reciprocal axes of the conventional cell."], "values": {"r²SCAN_gap_without_the_coupling_eV": 0.61, "r²SCAN_gap_with_the_coupling_eV": 0.6, "valence_top_at": "near k = (0.4, 0.5, −0.55)", "conduction_bottom_at": "near k = (0.05, 0, 0.09)", "valence_spin_splitting_meV": 0, "valence_spin_splitting_coefficient_α_eV_Å": 0, "conduction_spin_splitting_meV": 0, "conduction_spin_splitting_coefficient_α_eV_Å": 0}, "structure": {"cell": {"a": 5.943, "b": 5.95, "c": 5.999, "beta": 112.81}, "sites": [["Rh", "4e", 0.2179, 0.0088, 0.208], ["As", "4e", 0.3407, 0.6222, 0.1376], ["P", "4e", 0.1587, 0.1281, 0.8199]], "relaxed_in": "r²SCAN", "starting_structure": "a calculated one, made by putting other elements into a structure from the Materials Project or the Crystallography Open Database and relaxing it with the learned potential PET-OMat"}, "ground_state": {"method": "r²SCAN", "program": "dft", "energy_above_hull_meV_per_atom": 0, "magnetic_order": "none"}, "notes_on_the_results": {"notes": ["Without the coupling, neither edge is a threefold level that lies clear of the other bands, so no split-off energy is given.", "The remaining notes are on the crystal's structure and ground state.", "At its size, the gap in r²SCAN is typically 20 to 40% too narrow, by our tests, and can be under half the real one."]}, "run_times": {"this_property": ["r²SCAN+SOC single point with band energies (12 atoms, 72 k-points, with a search for the band edges over many further k-points): 32 s on 16 vCPUs (AMD EPYC)."]}}